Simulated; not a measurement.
{"formula": "Bi2AsSe", "space_group": "P2/c", "property": "Bader charges", "method": {"name": "r²SCAN+rVV10, with Bader's analysis of the density", "program": "our DFT code", "known_error": "In our tests on over 100 crystals, our DFT code's and VASP's mean charges of an element differed by 0.01 e in the median, and by about 0.3 e at most, in perchlorates, where our DFT code's match a calculation with all the electrons."}, "notes": ["Sites are numbered by element in the order of the structure's list, and are given only where an element's atoms differ by 0.05 e or more.", "A Bader charge is not an oxidation state: in a salt it's usually smaller, and in an alloy it also counts how the atoms share the space.", "Our own script averages the atoms' charges, and gives any maximum of the density on a bond between two like atoms of a non-metal or metalloid to those atoms.", "Electrons between the atoms, as in an electride, count as an atom's unless the density has a maximum there.", "The values leave out spin–orbit coupling."], "structure": {"cell": {"a": 6.049, "b": 6.083, "c": 12.651, "beta": 109.89}, "sites": [["Bi", "4g", 0.1383, 0.2104, 0.1134], ["Bi", "4g", 0.3544, 0.3151, 0.8739], ["As", "4g", 0.1692, 0.3329, 0.6363], ["Se", "4g", 0.3281, 0.1717, 0.3583]], "relaxed_in": "r²SCAN+rVV10", "starting_structure": "a calculated one from the Alexandria database"}, "values": {"mean_charges_e": {"Bi": 0.68, "As": -0.62, "Se": -0.75}, "charges_of_unlike_sites_e": {"Bi1": 0.73, "Bi2": 0.64}, "mean_basin_volumes_Å3": {"Bi": 27.0, "As": 26.9, "Se": 28.5}}, "ground_state": {"method": "r²SCAN+rVV10", "program": "our DFT code", "energy_above_hull_meV_per_atom": 100, "magnetic_order": "none"}, "run_times": {"this_property": ["Our DFT code, r²SCAN+rVV10 single point with Bader charges (16 atoms, 192 k-points): 34 s on 16 vCPUs (AMD EPYC)."]}}